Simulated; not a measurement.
{"material": "amorphous SiO₂/largely crystalline HfO₂ with an oxide layer of 50% Gd and 50% Sc, at 3.6×10¹⁴ cations/cm²", "family": "thinner and thicker dipole layers between amorphous silica and largely crystalline hafnia", "design": {"dopant": "Gd", "codopant": "Sc", "share": 50, "cations": 4}, "added_cations_1e14_per_cm2": {"Gd": 1.81, "Sc": 1.81}, "method": "Learned potentials made this structure. NEP89 quenched the two films, and PET-MAD relaxed them, and then, with every mass set to 25 u, melted the middle of the stack at 5000 K, held it at 3200 K for 4.5 ps, cooled it to 1400 K in 9 ps and then to 100 K, and relaxed it. r²SCAN in VASP at 420 eV (PAW, Γ point, dipole correction) then relaxed it for up to 12 steps, towards 0.12 eV/Å. Atoms tagged 0 stayed where the potentials put them, and those tagged 2 moved as one body. A threshold shift is the vacuum step of a blank, which is the same stack with a layer of HfO₂, less this stack's. The learned potential is poor for open 4f shells, so it melted Y in place of Gd, and only the DFT relaxation tells the two apart. There Gd is trivalent, with its 4f electrons held in the core, so their levels are left out of the gap. Our DFT code has no PAW file of Eu, Gd or Yb with 4f in the core, so VASP calculated these cells. The undoped ones are our DFT code's. The blank's layer has as many cations as this one. What HSE06 adds to the blank is taken from a blank with eight. No cell was tested for whether bonds still join the silica to the hafnia.", "check_against_measurements": "At this dose the method failed its check. With La, Al and Y, mean shifts from the blank were 0.165 V off, where predicting no shift gives 0.166, though the three came out in the measured order. From the stack with no layer, which wasn't the check's zero, they were 0.05 V off. The measured values were interpolated or scaled from other doses, and the other elements and quantities are unchecked at this one. Measured with Gd alone, in other stacks: about −0.35 V from a cap of unknown dose, though +0.11 V without the gate's silicon overlayer (Caraveo-Frescas et al., Applied Physics Letters, 2012). Measured with Sc alone, in other stacks: −0.05 V for a whole film of its oxide, with fixed charge taken out (Adachi et al., ECS Transactions 11(4), 157, 2007).", "limits": "There is no silicon channel, gate metal or fixed charge, and the layer was put at the interface by hand. The potentials have no explicit long-range electrostatics. PET-MAD's energies favour large dipoles more than r²SCAN's do, so it probably exaggerates differences between layers. The slab's free faces can set its gap. The melt's height is fixed by an assumed volume for each oxide, which the added thickness mostly repeats.", "note": "This is one small glass. Its step scatters from glass to glass by 0.6 to 1.2 V, depending on the layer, so only the mean of many is a prediction. A state's shares are of its weight inside VASP's PAW spheres, and another division would give other shares.", "zero_of_the_shifts": "The blank only adds HfO₂ to HfO₂, which should shift nothing, yet its vacuum step lies 0.21 ± 0.05 V from that of the stack with no layer, for an unknown cause. So the zero of these shifts is unsure by about that much, and those from the blank were mostly more negative than the measured ones. This layer's mean shift is negative from the blank and positive from the stack with no layer, so the calculation doesn't show which way it moves a threshold.", "threshold_shift_of_all_cells_V": {"mean": -0.132, "standard_error": 0.083, "cells": 128, "mean_from_the_stack_with_no_layer": 0.081}, "r2SCAN": {"vacuum_step_hafnia_less_silica_eV": -2.466, "slab_gap_eV": 3.318, "highest_filled_state_shares": {"O": 0.94, "Si": 0.0, "Hf": 0.04, "Sc": 0.0, "Gd": 0.03}, "lowest_empty_state_shares": {"O": 0.15, "Si": 0.0, "Hf": 0.85, "Sc": 0.0, "Gd": 0.0}, "threshold_shift_V": 1.215, "largest_force_left_eV_per_angstrom": 0.733, "dopants": {"Gd": {"effective_coordination_number": 5.55, "oxygen_bond_angstrom": 2.302, "share_of_its_oxygens_on_Si": 0.62, "share_of_its_oxygens_on_Hf": 0.77}, "Sc": {"effective_coordination_number": 4.79, "oxygen_bond_angstrom": 2.054, "share_of_its_oxygens_on_Si": 0.5, "share_of_its_oxygens_on_Hf": 0.7}}, "Si_O_Si_bridges": 38, "oxygens_on_one_Si": 20, "O_O_bonds": 0}, "structure_from_the_learned_potentials": {"cell_angstrom": [10.5, 10.5, 28.0], "elements": "O O Si O O O O O O Si Si Si Si O O Si O Si O O O Si Si O O Si O O Si O O O O Si O Si Si O O Si O O O O O O O O Si O O O Si O O O O Si Si Si Si O Si Si O O O O O Si O O Hf O O Hf O Hf Hf O O O Hf Hf O O Hf O Hf O Hf O O O Hf O Hf O O O O O Hf O O O O O O O O O O O O O O O O Hf O O Hf Hf O O O Hf O O Hf Hf O O O Hf O O Hf Hf O Hf Hf Hf O Sc O O O Sc Gd O Gd O", "tags": "1100100101001000111011101110101010011110011010010110010101100001001110102121212121212111222222121111122122221112111121111112112222112222122121221111111111", "positions_angstrom": [[1.9, 5.984, 13.333], [4.402, 8.675, 10.034], [0.344, 5.976, 6.367], [9.718, 9.804, 5.556], [4.576, 2.121, 10.321], [4.152, 6.838, 8.054], [7.251, 0.693, 5.44], [0.188, 2.304, 13.075], [0.529, 8.757, 7.674], [7.109, 1.199, 11.059], [0.458, 9.596, 9.046], [3.5, 6.407, 6.627], [3.495, 9.382, 15.246], [6.832, 5.11, 6.917], [0.654, 3.058, 8.099], [5.507, 4.121, 6.785], [7.033, 0.027, 9.92], [10.019, 8.942, 11.881], [7.924, 5.599, 9.294], [6.113, 8.684, 8.06], [2.088, 2.186, 10.183], [5.514, 3.343, 9.854], [2.981, 7.168, 13.257], [4.323, 5.068, 6.17], [9.218, 4.304, 12.171], [3.028, 9.107, 10.786], [5.87, 1.976, 14.602], [5.189, 3.599, 8.293], [0.717, 2.1, 9.38], [5.562, 2.706, 5.913], [2.849, 7.991, 11.909], [8.28, 10.356, 7.643], [8.764, 9.238, 12.946], [6.818, 10.139, 8.326], [4.544, 0.043, 5.524], [3.289, 1.725, 11.16], [5.766, 0.528, 13.798], [3.196, 0.096, 11.396], [9.846, 9.335, 10.245], [5.759, 1.071, 6.077], [3.595, 9.379, 7.674], [6.026, 0.722, 12.228], [6.973, 2.633, 10.237], [9.48, 6.137, 7.297], [3.165, 2.248, 12.656], [8.721, 3.647, 7.647], [3.735, 7.748, 5.665], [1.825, 9.073, 9.755], [0.486, 8.895, 6.04], [5.568, 4.65, 10.763], [7.094, 6.504, 12.476], [1.92, 6.02, 6.845], [4.563, 8.34, 8.478], [8.688, 2.335, 17.399], [1.916, 9.595, 5.595], [6.145, 5.002, 14.473], [0.292, 7.362, 5.471], [6.11, 6.435, 13.707], [10.126, 1.829, 18.016], [8.717, 0.44, 6.172], [3.476, 9.358, 6.046], [0.119, 4.393, 5.888], [10.071, 3.192, 6.882], [9.617, 2.684, 11.965], [9.642, 1.796, 6.17], [0.574, 0.648, 8.67], [6.737, 7.426, 14.945], [10.07, 2.547, 10.405], [8.385, 1.586, 12.002], [8.234, 5.179, 7.784], [10.198, 7.319, 11.951], [5.866, 0.78, 7.673], [6.631, 5.815, 21.034], [10.101, 5.463, 18.692], [4.882, 6.928, 20.742], [6.767, 6.556, 16.883], [6.63, 4.442, 22.506], [4.798, 4.369, 18.467], [1.383, 3.151, 22.134], [6.402, 8.106, 18.182], [3.133, 4.442, 22.504], [9.866, 7.399, 14.671], [8.382, 8.401, 22.129], [3.013, 1.505, 17.05], [1.384, 9.656, 20.547], [10.073, 8.346, 18.986], [8.534, 4.21, 18.46], [10.19, 0.366, 18.716], [3.131, 5.815, 21.031], [3.131, 9.692, 22.506], [10.132, 0.568, 21.03], [10.132, 4.444, 22.506], [3.132, 2.001, 22.56], [6.632, 7.251, 22.558], [8.358, 9.139, 18.36], [1.383, 4.406, 20.55], [10.226, 6.326, 16.427], [8.574, 10.089, 16.571], [2.365, 0.0, 15.734], [8.245, 5.19, 16.772], [3.127, 5.521, 18.928], [8.38, 4.406, 20.551], [8.382, 3.151, 22.133], [6.721, 0.129, 18.776], [10.132, 2.003, 22.558], [3.131, 7.251, 22.556], [4.882, 1.68, 20.743], [10.132, 7.254, 22.557], [3.296, 2.892, 15.651], [1.567, 5.326, 16.921], [3.13, 8.195, 18.748], [8.38, 9.656, 20.546], [4.801, 5.636, 16.845], [10.264, 4.975, 15.042], [6.863, 10.251, 14.694], [2.926, 0.235, 18.777], [8.381, 6.931, 20.742], [1.204, 7.861, 16.948], [8.533, 7.638, 16.895], [1.305, 9.13, 18.512], [2.689, 8.199, 14.501], [5.861, 3.182, 17.132], [8.365, 8.794, 14.824], [6.631, 0.565, 21.033], [4.807, 0.545, 17.015], [3.243, 3.026, 18.46], [10.131, 9.694, 22.499], [1.383, 8.401, 22.13], [4.881, 9.653, 20.548], [1.383, 1.683, 20.743], [5.07, 3.611, 15.333], [1.465, 4.125, 18.456], [4.883, 4.404, 20.548], [6.633, 2.001, 22.559], [6.632, 9.692, 22.504], [4.882, 8.399, 22.132], [10.219, 3.021, 19.128], [8.382, 1.682, 20.742], [3.131, 0.566, 21.034], [10.405, 5.837, 13.262], [1.381, 6.931, 20.741], [4.79, 9.496, 18.362], [10.131, 5.816, 21.034], [4.883, 3.15, 22.132], [6.679, 5.306, 18.84], [7.468, 5.121, 11.086], [4.353, 10.241, 14.133], [4.22, 8.587, 16.476], [0.994, 2.19, 17.213], [2.965, 6.855, 17.22], [1.686, 0.905, 13.502], [0.724, 9.83, 12.488], [6.921, 1.105, 16.624], [4.538, 6.736, 13.476]]}, "structure_after_r2SCAN": {"cell_angstrom": [10.5, 10.5, 28.0], "elements": "O O Si O O O O O O Si Si Si Si O O Si O Si O O O Si Si O O Si O O Si O O O O Si O Si Si O O Si O O O O O O O O Si O O O Si O O O O Si Si Si Si O Si Si O O O O O Si O O Hf O O Hf O Hf Hf O O O Hf Hf O O Hf O Hf O Hf O O O Hf O Hf O O O O O Hf O O O O O O O O O O O O O O O O Hf O O Hf Hf O O O Hf O O Hf Hf O O O Hf O O Hf Hf O Hf Hf Hf O Sc O O O Sc Gd O Gd O", "tags": "1100100101001000111011101110101010011110011010010110010101100001001110102121212121212111222222121111122122221112111121111112112222112222122121221111111111", "positions_angstrom": [[1.751, 5.64, 12.855], [4.373, 8.736, 10.042], [0.344, 5.976, 6.367], [9.718, 9.804, 5.556], [4.355, 1.957, 10.065], [4.152, 6.838, 8.054], [7.251, 0.693, 5.44], [0.145, 2.182, 12.896], [0.529, 8.757, 7.674], [7.008, 1.002, 11.065], [0.458, 9.596, 9.046], [3.5, 6.407, 6.627], [3.193, 8.905, 15.034], [6.832, 5.11, 6.917], [0.654, 3.058, 8.099], [5.507, 4.121, 6.785], [7.093, -0.097, 9.9], [9.902, 8.778, 11.826], [7.884, 5.55, 9.296], [6.113, 8.684, 8.06], [1.852, 2.293, 10.415], [5.372, 3.191, 9.817], [2.794, 6.852, 12.965], [4.323, 5.068, 6.17], [9.048, 4.103, 12.006], [2.974, 9.117, 10.775], [5.589, 1.425, 14.289], [5.189, 3.599, 8.293], [0.618, 2.09, 9.382], [5.562, 2.706, 5.913], [2.698, 8.014, 11.868], [8.28, 10.356, 7.643], [8.574, 9.012, 12.806], [6.818, 10.139, 8.326], [4.544, 0.043, 5.524], [3.194, 1.744, 11.121], [5.45, -0.028, 13.532], [2.981, 0.139, 11.43], [9.841, 9.316, 10.229], [5.759, 1.071, 6.077], [3.595, 9.379, 7.674], [5.828, 0.328, 12.013], [6.786, 2.463, 10.313], [9.48, 6.137, 7.297], [3.446, 2.306, 12.638], [8.721, 3.647, 7.647], [3.735, 7.748, 5.665], [1.828, 9.088, 9.709], [0.486, 8.895, 6.04], [5.356, 4.456, 10.779], [6.988, 6.201, 12.419], [1.92, 6.02, 6.845], [4.563, 8.34, 8.478], [8.366, 1.944, 17.088], [1.916, 9.595, 5.595], [5.573, 4.474, 14.012], [0.292, 7.362, 5.471], [5.829, 5.992, 13.484], [9.816, 1.411, 17.675], [8.717, 0.44, 6.172], [3.476, 9.358, 6.046], [0.119, 4.393, 5.888], [10.071, 3.192, 6.882], [9.468, 2.493, 11.876], [9.642, 1.796, 6.17], [0.574, 0.648, 8.67], [6.437, 6.883, 14.776], [9.82, 2.328, 10.291], [8.22, 1.426, 12.066], [8.234, 5.179, 7.784], [10.076, 7.157, 11.767], [5.866, 0.78, 7.673], [6.327, 5.341, 20.676], [9.82, 5.042, 18.375], [4.578, 6.455, 20.384], [6.49, 6.155, 16.684], [6.326, 3.968, 22.148], [4.485, 3.953, 18.011], [1.08, 2.678, 21.776], [6.16, 7.715, 17.968], [2.829, 3.969, 22.146], [9.624, 7.059, 14.425], [8.079, 7.928, 21.771], [2.77, 1.072, 16.81], [1.081, 9.183, 20.189], [9.792, 7.958, 18.648], [8.267, 3.796, 18.125], [9.83, -0.046, 18.398], [2.827, 5.341, 20.673], [2.828, 9.218, 22.148], [9.828, 0.095, 20.672], [9.828, 3.971, 22.148], [2.828, 1.528, 22.202], [6.328, 6.778, 22.2], [8.09, 8.761, 18.038], [1.08, 3.932, 20.192], [9.94, 5.929, 16.143], [8.279, 9.712, 16.23], [2.057, -0.538, 15.605], [7.987, 4.799, 16.46], [2.796, 5.068, 18.592], [8.076, 3.933, 20.193], [8.079, 2.677, 21.775], [6.429, -0.255, 18.468], [9.828, 1.53, 22.2], [2.827, 6.777, 22.198], [4.578, 1.206, 20.385], [9.828, 6.78, 22.199], [2.772, 2.176, 15.154], [1.278, 4.889, 16.586], [2.828, 7.788, 18.418], [8.077, 9.182, 20.188], [4.537, 5.437, 16.666], [10.054, 4.659, 14.698], [6.453, 9.632, 14.445], [2.63, -0.189, 18.491], [8.078, 6.457, 20.384], [0.884, 7.432, 16.652], [8.248, 7.258, 16.614], [1.021, 8.722, 18.152], [2.458, 7.606, 14.396], [5.162, 2.788, 16.526], [8.07, 8.358, 14.594], [6.328, 0.092, 20.675], [4.511, 0.083, 16.739], [2.911, 2.616, 18.104], [9.828, 9.221, 22.141], [1.079, 7.928, 21.772], [4.578, 9.179, 20.19], [1.08, 1.209, 20.385], [4.421, 2.962, 14.45], [1.171, 3.698, 18.114], [4.579, 3.93, 20.19], [6.329, 1.528, 22.201], [6.329, 9.219, 22.146], [4.579, 7.925, 21.774], [9.928, 2.602, 18.784], [8.078, 1.208, 20.384], [2.828, 0.092, 20.676], [10.243, 5.607, 12.991], [1.078, 6.458, 20.383], [4.527, 9.038, 18.058], [9.827, 5.343, 20.676], [4.579, 2.677, 21.774], [6.387, 4.776, 18.484], [7.31, 4.888, 10.992], [3.966, 9.806, 13.864], [4.021, 8.162, 16.213], [0.702, 1.7, 16.893], [2.675, 6.439, 16.895], [1.585, 0.756, 13.457], [0.565, 9.614, 12.592], [6.574, 0.764, 16.284], [4.365, 6.506, 13.063]]}, "run_times": ["melt and quench of 2 cells with the learned potential PET-MAD, 64 runs (154 atoms): 2,725 to 5,747 s each on 4 vCPUs (AMD EPYC, Intel Xeon).", "r²SCAN relaxation in VASP, 128 runs (154 atoms): 889 to 4,118 s each on 16 vCPUs (AMD EPYC, Intel Xeon).", "HSE06 single point in VASP, 4 runs (154 atoms): 1,072 to 1,148 s each on 16 vCPUs (AMD EPYC, Intel Xeon)."]}